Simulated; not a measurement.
{"formula": "BiCoSnO5", "space_group": "C2/c", "property": "band gap and magnetic moments under pressure", "method": {"name": "r²SCAN+U (U = 2.3 eV on Co), from cells of slightly less and more volume with the shape and atoms relaxed, at 0 K", "program": "dft", "known_error": "In our tests of r²SCAN on nine mostly stiff crystals without moments, the gap's dE/d ln V was on average 1.0 eV from the measured one and its dE/dP 7 meV per GPa, though a soft crystal's error per GPa can be many times that, and those tests say nothing of a magnet's slopes."}, "notes": ["The slopes leave out spin–orbit coupling, which can change them.", "The remaining notes are on the crystal's structure and ground state.", "In our tests on oxides, the gap in r²SCAN with a U missed measured ones by 0.5 eV on average, and was about as often too wide as too narrow.", "r²SCAN+U can choose the wrong magnetic order, or give one to a crystal that really has none."], "caution": "Some of these results are doubtful; see the notes after them.", "values": {"gap_slope_with_pressure_meV_per_GPa": null, "gap_slope_with_log_volume_eV": null, "least_direct_gap_slope_with_log_volume_eV": null, "log_moment_slope_with_log_volume": null, "hydrostatic_bulk_modulus_GPa": null}, "structure": {"cell": {"a": 6.702, "b": 9.389, "c": 7.379, "beta": 113.16}, "sites": [["Bi", "4e", 0, 0.3247, 0.25], ["Co", "4e", 0, 0.6745, 0.25], ["Sn", "4a", 0, 0, 0], ["O", "4e", 0, 0.0862, 0.25], ["O", "8f", 0.1069, 0.2059, 0.6051], ["O", "8f", 0.1794, 0.4519, 0.931]], "relaxed_in": "r²SCAN+U (U = 2.3 eV on Co)", "starting_structure": "a calculated one from the Alexandria database"}, "ground_state": {"method": "r²SCAN+U", "program": "dft", "energy_above_hull_meV_per_atom": 133, "band_gap_eV": 1.48, "band_gap_with_spin_orbit_eV": 1.43, "magnetic_order": "antiferromagnetic"}, "notes_on_the_results": {"notes": ["Under pressure the cell has a strain that costs next to nothing, so no slope is given.", "A small strain leads to a lower energy, so the structure may be unstable, and these results are for it with its symmetry kept."]}, "run_times": {"this_property": ["r²SCAN+U relaxation in a fixed cell, 7 runs (32 atoms, 90 k-points, spin-polarised): from 3.6 min (10 steps) to 5.9 min (12 steps) on 16 vCPUs (AMD EPYC), summing to 35 min."]}}